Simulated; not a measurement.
{"formula": "Hf3CBi", "space_group": "Cmcm", "property": "plasma frequency and Fermi velocity", "method": {"name": "r²SCAN", "program": "The DFT code and BoltzTraP2 26.3.1", "known_error": "In our tests on 28 metals, its plasma frequencies missed the measured ones by 13% in the median and were mostly too high, most of all in the magnets Fe and FeSn, at 1.7 and 2.6 times the measured."}, "notes": ["BoltzTraP2 interpolated the bands from 551 irreducible k-points. The sums over the Fermi surface are at 300 K, without spin–orbit coupling. The plasma frequency is Drude's, unscreened. All electrons are taken to have one mean free path λ, which isn't calculated. Correlations that make electrons heavier are left out."], "structure": {"cell": {"a": 3.5, "b": 12.155, "c": 8.844}, "sites": [["Hf", "4c", 0, 0.0435, 0.25], ["Hf", "8f", 0, 0.3826, 0.0505], ["C", "4a", 0, 0, 0], ["Bi", "4c", 0, 0.7428, 0.25]], "relaxed_in": "r²SCAN", "starting_structure": "a calculated one, made by putting other elements into a structure from the Materials Project or the Crystallography Open Database and relaxing it with the learned potential PET-OMat"}, "values": {"plasma_frequency_eV": 3.18, "rms_fermi_velocity_1e5_m_per_s": 4.17, "resistivity_times_mean_free_path_1e-16_ohm_m2": 21.5, "lowest_plasma_frequency_eV": 2.63, "highest_plasma_frequency_eV": 3.7, "resistivity_times_mean_free_path_along_best_axis_1e-16_ohm_m2": 16.1, "resistivity_times_mean_free_path_along_worst_axis_1e-16_ohm_m2": 30.4}, "ground_state": {"method": "r²SCAN", "program": "dft", "energy_above_hull_meV_per_atom": 0, "magnetic_order": "none"}, "notes_on_the_results": {"notes": ["The plasma frequency is 3.70 eV along a, 3.14 along c and 2.63 along b, with a root mean square of 3.18. On their own k-mesh, these sums have 0.42 states per eV and atom at the Fermi level.", "The resistivity times λ is 16.1 × 10⁻¹⁶ Ω m² along a, 22.7 along c and 30.4 along b, with a harmonic mean of 21.5."]}, "run_times": {"this_property": ["r²SCAN single point with band energies, 5 runs (10 atoms, 288 k-points): from 11 s (bands at 88 k-points) to 35 s (bands at 320 k-points) on 16 vCPUs (AMD EPYC), summing to 2.0 min.", "BoltzTraP2, band interpolation and Boltzmann transport, 3 runs (10 atoms, 7 bands): from 4 s (88 irreducible k-points) to 4 s (551 irreducible k-points) on 4 vCPUs (AMD EPYC), summing to 12 s.", "Together these used 32 vCPU-minutes."]}}